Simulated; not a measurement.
{"formula": "BiMg30VO32", "space_group": "P4/mmm", "property": "orbital make-up of the electronic states", "method": {"name": "r²SCAN+U (U = 1 eV on V), with Löwdin's projections of the states", "program": "our DFT code", "known_error": "In our tests on eleven compounds of Cr to Ni, VASP's U, which acts on other orbitals than our DFT code's, gave the d states 1 to 9 points more of the valence edge, in one made the lowest empty state another band's, and moved the d states' centre up by up to 0.4 eV and the anion's p down by up to 0.6 in the five where those were compared, while another choice of orbitals often changes a share by 10 to 60% of itself."}, "notes": ["Our DFT code projects the states on free atoms' orbitals, made orthogonal by Löwdin's method, and our own script averages over energy, so counts and shares are approximate.", "A shell's centre is the mean energy of the middle 80% of its filled states, over all its element's atoms, and its marks are the means around their 10% and 90% points. Its count includes its share of the bonds, so a formally empty shell has one too.", "What a shell has below the lowest energy that is counted, as in the 2s bands of N, O and F, is left out, so its count can be short.", "Energies are from the valence-band top, and states are counted down to −12 eV, or −17 for Bi 6s. A shell may have gaps between its marks, so its centre is a mean and needn't be a level. Weight in a distant band can pull a mark far out, and the centre too.", "The U lowers the filled states of the shell that it acts on and raises the empty ones, so these figures depend on its size.", "The shares of the highest filled and the lowest empty state are means over any states that are degenerate with them. Those within 0.3 eV can differ, since a flatter band nearby can outweigh that state.", "The rest of the states lies in shells that aren't named, such as most elements' outer s, or in no orbital, as between the atoms. At the lowest empty state it is so large that the named shells are a poor description. Most metals' empty p shells aren't projected on, so their neighbours' counts and shares take in part of that weight.", "These states are calculated without spin–orbit coupling, which would split Bi 6p, and could mix or swap the make-up of the band edges.", "The remaining notes are on the crystal's structure and ground state.", "The ground state's band edges weren't searched for again with spin–orbit coupling, so its gap with that may be too wide. The ground state's two gaps alone don't show whether spin–orbit coupling has inverted the bands.", "In our tests on oxides, the gap in r²SCAN with a U missed measured ones by 0.5 eV on average, and was about as often too wide as too narrow.", "With spin–orbit coupling a gap in r²SCAN+U is usually too narrow, unless the bands are inverted, so it needn't be nearer the real one than the gap without.", "r²SCAN+U can choose the wrong magnetic order, or give one to a crystal that really has none."], "structure": {"cell": {"a": 8.486, "c": 8.625}, "sites": [["Bi", "1a", 0, 0, 0], ["Mg", "1b", 0, 0, 0.5], ["Mg", "1d", 0.5, 0.5, 0.5], ["Mg", "2e", 0, 0.5, 0.5], ["Mg", "2f", 0, 0.5, 0], ["Mg", "4j", 0.2557, 0.2557, 0], ["Mg", "4k", 0.2507, 0.2507, 0.5], ["Mg", "8s", 0.2532, 0, 0.2572], ["Mg", "8t", 0.2497, 0.5, 0.2514], ["V", "1c", 0.5, 0.5, 0], ["O", "2g", 0, 0, 0.2843], ["O", "2h", 0.5, 0.5, 0.2537], ["O", "4i", 0, 0.5, 0.2535], ["O", "4l", 0.2707, 0, 0], ["O", "4m", 0.2566, 0, 0.5], ["O", "4n", 0.248, 0.5, 0], ["O", "4o", 0.2513, 0.5, 0.5], ["O", "8r", 0.2503, 0.2503, 0.2492]], "relaxed_in": "r²SCAN+U (U = 1 eV on V)", "starting_structure": "a calculated one from the Materials Project"}, "values": {"filled_shells": {"Bi 6s": {"electrons_per_atom": 1.8, "centre_eV": -11.47, "lower_mark_eV": -13.9, "upper_mark_eV": -3.8}, "Bi 6p": {"electrons_per_atom": 2.0, "centre_eV": -6.35, "lower_mark_eV": -9.3, "upper_mark_eV": 0.0}, "V 3d": {"electrons_per_atom": 3.6, "centre_eV": -3.14, "lower_mark_eV": -7.8, "upper_mark_eV": -2.1}, "O 2p": {"electrons_per_atom": 5.5, "centre_eV": -6.84, "lower_mark_eV": -8.8, "upper_mark_eV": -5.6}}, "shares_within_0.3_eV_of_the_valence_band_top_percent": {"Bi 6p": 58, "O 2p": 29, "the rest": 14}, "shares_within_0.3_eV_of_the_conduction_band_bottom_percent": {"Bi 6p": 40, "O 2p": 20, "the rest": 39}, "shares_of_the_highest_filled_state_percent": {"Bi 6p": 58, "O 2p": 29, "the rest": 13}, "shares_of_the_lowest_empty_state_percent": {"Bi 6s": 3, "O 2p": 2, "the rest": 96}}, "ground_state": {"method": "r²SCAN+U", "program": "our DFT code", "energy_above_hull_meV_per_atom": 117, "magnetic_order": "antiferromagnetic"}, "run_times": {"this_property": ["Our DFT code, r²SCAN+U single point with density of states (128 atoms, 48 k-points, 196-point k-mesh for the density of states, spin-polarised): 13 min on 16 vCPUs (AMD EPYC)."]}}